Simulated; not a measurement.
{"fragment": "Ru(Me-amd)2", "formula": "RuC8H18N4", "abbreviations": {"Me-amd": "N,N'-dimethylacetamidinate, C4H9N2"}, "face": "Ru(10-11)", "about": "Part of a network of reactions for the thermal atomic layer deposition of Ru on itself. The slab was cut from the crystal at rev-vdW-DF2's lattice (a = 2.711, c = 4.276 Å), and is 6.5 Å thick, with its lowest 50% of atoms held. In rev-vdW-DF2 its surface energy is 10% above that of the lowest face that was tried, (0001). In rev-vdW-DF2's tests of this slab with Cl, CO and an adatom, a finer k-mesh than the energies' moved an energy of adsorption by up to 0.02 eV (1.0%), a wider cell (where the site was the same) by 0.008 eV (0.4%), and more held layers by 0.09 eV (4.8%), where the percentages are of those energies' mean size.", "method": "Plane-wave PAW DFT. rev-vdW-DF2 made the structures and vibrations, from starts that learned potentials proposed, and r²SCAN+rVV10, optB88-vdW and RPBE are single points on those structures. optB88-vdW is close kin to rev-vdW-DF2, so their agreement shows little, and RPBE has no dispersion, so it binds large fragments too weakly. A star marks what is adsorbed. Each fragment is alone in its cell on a clean face, where a film that grows is crowded and rough. Energies are electronic, with no zero-point energy unless they say so. The slab is Ru96, with its lowest 48 atoms held, in a cell of 1.59 nm² by 25 Å, with a dipole correction. Its k-mesh is 2×2 shifted for structures and 2×2 shifted for energies, which are extrapolated from a Gaussian smearing of 0.2 eV. Each energy had a search for lower electronic states. rev-vdW-DF2's also tested for a magnet, and the other methods have spin only where it found one. Free molecules and solids were relaxed in rev-vdW-DF2 too, in cells and meshes of their own, and each method has one cutoff for them and the slab. Atoms count as bonded within 1.22 times the sum of their covalent radii plus 0.1 Å, and hollows of different stacking aren't told apart. Wavenumbers are with the slab held still, so by the reduced mass the stretch of a bond to one of its atoms is too low, by up to about half where that atom is much the lighter.", "search": "The learned potential PET-MAD relaxed 112 starts, which were made by docking it at random sites. It then tried 96 changes to the lowest. Another learned potential relaxed 144 more starts. DFT relaxed 2 of the proposed structures.", "known_errors": ["Against 9 binding energies of H, O and small molecules on Ru, Rh and Ir, derived from measurements, the mean absolute error was 0.33 eV (29% of the mean size) in rev-vdW-DF2, 0.49 (43%) in r²SCAN+rVV10, 0.33 (29%) in optB88-vdW and 0.29 (25%) in RPBE. In rev-vdW-DF2, all of them were too strong. RPBE's error is mostly that of NH₃ and two alkanes, which it binds too weakly or not at all. In rev-vdW-DF2, 7 differences between them of over 0.2 eV (0.61 on average) were 25% off, and 100% had the right sign. So rev-vdW-DF2 missed our pass mark (0.2 eV and 25%, with differences under 50% off and 85% right in sign). Trends between faces are barely tested. No measured case had a halogen, a precursor or a large ligand, or was on Mo or a compound.", "In all 26 whole reactions that were checked against tabulated enthalpies (of metal halides, carbonyls and RuO₄), all four methods put the way from the gaseous precursor to the film too far uphill, by a mean 1.6 to 1.9 eV a molecule (47% to 57% of the mean size). Their spread doesn't show this error, and how it's shared among the steps is unknown.", "A random 75 early fragments were searched again, about three times as hard and from another seed. In rev-vdW-DF2 that found a state over 0.1 eV lower (3% of a mean formation energy) in 6 of them, by at most 0.8 eV. The larger ones among them had had about 50 to 65 starts on PET-MAD, where later ones have 112."], "first_starts_that_became_something_else_on_PET-MAD": {"Ru(CH3NC(CH3)NCH)(Me-amd)* + 2 H*": 1}, "formation_energy_eV": {"reaction": "Ru(solid) + 8 CH4(g) + 4 NH3(g) → Ru(Me-amd)2* + 13 H2(g)", "rev-vdW-DF2": 5.11, "r²SCAN+rVV10": 5.82, "optB88-vdW": 5.03, "RPBE": 10.34, "range": "5.31 eV, 81% of their mean size (0.79 eV without RPBE)", "signs": "agree"}, "in_rev-vdW-DF2": {"bonded": "Ru to 4 Ru; N to 1 Ru (×4); C to 1 Ru (×2)", "bonds_to_the_slab_Å": {"Ru1–Ru(s)": [2.59, 2.59, 2.82, 2.82], "N6–Ru(s)": [2.09], "C7–Ru(s)": [2.15], "N12–Ru(s)": [2.09], "N21–Ru(s)": [2.03], "C22–Ru(s)": [2.22], "N27–Ru(s)": [2.03]}, "own_bonds_Å": {"Ru1–N6": 2.07, "C2–N6": 1.46, "N6–C7": 1.48, "C7–C8": 1.51, "Ru1–N12": 2.07, "C7–N12": 1.48, "N12–C13": 1.46, "Ru1–N21": 2.08, "C17–N21": 1.46, "N21–C22": 1.48, "C22–C23": 1.51, "Ru1–N27": 2.08, "C22–N27": 1.48, "N27–C28": 1.46}, "bader_charge_e": -0.76, "bader_charges_e": {"Ru1": 0.71, "C2": 0.32, "N6": -0.97, "C7": 0.42, "C8": 0.01, "N12": -0.97, "C13": 0.32, "C17": 0.32, "N21": -0.96, "C22": 0.42, "C23": 0.01, "N27": -0.96, "C28": 0.32}, "work_function_eV": {"clean": 5.2, "with_it": 3.85}, "d_band_centre_of_the_bonded_atoms_when_clean_eV": -1.38, "largest_move_of_a_slab_atom_Å": 0.13, "wavenumbers_cm-1": "93 99 101 114 142 145 153 164 188 189 215 229 250 252 260 268 278 285 306 315 322 324 330 341 356 367 411 435 454 518 527 546 562 613 632 717 730 806 813 1001 1004 1012 1017 1065 1067 1071 1074 1074 1079 1113 1117 1121 1124 1132 1138 1191 1191 1338 1343 1374 1377 1378 1382 1399 1402 1405 1405 1409 1415 1420 1421 1429 1431 1437 1442 2849 2851 2885 2887 2889 2895 2925 2927 2949 2949 2995 3001 3007 3008 3012 3012 3026 3035", "poses_and_their_eV_above_it_on_the_structures_mesh": [["Ru to 4 Ru; N to 1 Ru (×4); C to 1 Ru (×2)", 0.0], ["Ru to 4 Ru; N to 1 Ru (×4); C to 1 Ru", 0.56]], "structure_Å": "Ru1 0.00 0.00 1.79; C2 2.93 0.51 2.77; H3 2.83 1.58 2.54; H4 2.65 0.33 3.83; H5 3.99 0.23 2.63; N6 2.06 -0.24 1.87; C7 2.06 -1.72 1.97; C8 2.81 -2.34 3.13; H9 2.74 -3.44 3.07; H10 3.87 -2.08 3.07; H11 2.41 -2.01 4.11; N12 0.61 -1.98 1.87; C13 0.02 -2.97 2.77; H14 0.15 -2.67 3.83; H15 0.49 -3.97 2.63; H16 -1.05 -3.07 2.54; C17 -0.12 2.96 2.94; H18 0.98 3.04 2.84; H19 -0.36 2.67 3.98; H20 -0.54 3.96 2.74; N21 -0.62 1.98 1.99; C22 -2.07 1.73 1.91; C23 -2.95 2.46 2.90; H24 -2.87 3.55 2.74; H25 -4.01 2.19 2.74; H26 -2.68 2.24 3.95; N27 -2.06 0.25 1.99; C28 -2.94 -0.42 2.94; H29 -3.99 -0.17 2.74; H30 -2.81 -1.50 2.84; H31 -2.69 -0.12 3.98; Ru(s) 2.01 0.15 -0.18; Ru(s) 0.22 -2.00 -0.18; Ru(s) 0.00 1.92 0.05; Ru(s) -1.89 -0.35 0.05; Ru(s) 2.84 -2.37 0.08; Ru(s) -2.62 2.19 -0.19"}, "run_times": ["a search for a fragment's poses with the learned potential PET-MAD (127 atoms): 993 s on 16 vCPUs (AMD EPYC).", "relaxations with a learned potential, and not DFT (127 atoms): 31 s on one shared H100.", "rev-vdW-DF2 relaxation of a slab, 3 runs (96 to 127 atoms): 107 to 576 s each on 16 vCPUs (Intel Xeon).", "rev-vdW-DF2 single point on a slab, with a search for lower electronic states, 3 runs (96 to 127 atoms): 45 to 985 s each on 16 vCPUs (AMD EPYC, Intel Xeon).", "r²SCAN+rVV10 single point on a slab, with a search for lower electronic states, 2 runs (96 to 127 atoms): 332 to 422 s each on 16 vCPUs (AMD EPYC, Intel Xeon).", "optB88-vdW single point on a slab, with a search for lower electronic states, 2 runs (96 to 127 atoms): 58 to 64 s each on 16 vCPUs (AMD EPYC).", "RPBE single point on a slab, with a search for lower electronic states, 2 runs (96 to 127 atoms): 39 to 64 s each on 16 vCPUs (AMD EPYC).", "rev-vdW-DF2 force constants of an adsorbate by finite differences in the DFT code, 6 runs (127 atoms): 1,046 to 2,710 s each on 16 vCPUs (AMD EPYC, Intel Xeon)."]}